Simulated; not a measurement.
{"formula": "MnRh2Cu", "space_group": "P4/mmm", "property": "magnetocrystalline anisotropy and orbital moments", "method": {"name": "r²SCAN with spin–orbit coupling, in the projected form, by second variation, summed by tetrahedra", "program": "dft", "known_error": "On 20 ferromagnetic metals in our tests, given their measured structures and orders, it had the measured easy direction for 16 and the anisotropy constant within a factor of two for 10, but another order can reverse its sign. r²SCAN has no unique form for spins that can tilt. On 60 random magnets with small cells, in the DFT code but with smearing, older PAW data and coarser k-meshes, the spin–orbit part in its multicollinear form, which we trust less, differed from the projected form's by a median of 21%, and had the other sign for 6. In the projected form, second variation came within 10% of self-consistent runs for 56 of the 58 of those that had both."}, "notes": ["The anisotropy is for 0 K, and includes the dipolar energy. We haven't tested the orbital moments against measurements.", "The remaining notes are on the crystal's structure and ground state.", "r²SCAN can give a metal moments that are too large, or that the real one lacks, and can choose the wrong order."], "values": {"anisotropy_constant_MJ_per_m3": -0.75, "anisotropy_energy_meV_per_magnetic_atom": -0.25, "easy_plane_at_right_angles_to": "c", "direction_is_clear_of_the_k_point_error": true, "field_that_turns_it_out_of_the_plane_T": 2.0, "spin_magnetisation_T": 0.95, "orbital_moments_μB": {"spins along c": {"Mn": 0.02, "Rh": 0.004, "Cu": 0.008}, "spins along a": {"Mn": 0.028, "Rh": 0.005, "Cu": 0.006}}}, "structure": {"cell": {"a": 3.849, "c": 3.553}, "sites": [["Mn", "1a", 0, 0, 0], ["Rh", "2e", 0, 0.5, 0.5], ["Cu", "1c", 0.5, 0.5, 0]], "relaxed_in": "r²SCAN", "starting_structure": "a calculated one from the Alexandria database"}, "ground_state": {"method": "r²SCAN", "program": "dft", "energy_above_hull_meV_per_atom": 70, "magnetic_order": "ferromagnetic"}, "notes_on_the_results": {"notes": ["Spin–orbit coupling is added to the collinear state by second variation. In r²SCAN the spin moments within atomic spheres are Mn 3.62, Rh 0.25, Cu 0.15 μB.", "The spins lie in the plane at right angles to c. Along c they cost 0.248 meV per magnetic atom more, so K = −0.75 MJ/m³, to within about 0.06 from the k-points and how they are summed.", "In meV per magnetic atom, the energy along a less that along c is made of −0.264 from spin–orbit coupling in second variation with smearing, +0.004 from removing the smearing and +0.012 from the dipolar fields between the atoms (without a sample's shape). Half the change in each element's spin–orbit energy is Mn −0.031, Rh −0.245, Cu +0.018. That splits what two elements cause together equally between them, and would add up to the first part if second order were exact.", "Orbital moments are means over a site's atoms, projected on orthogonalised (Löwdin) atomic orbitals, in second variation, and positive where parallel to the atom's spin.", "As a magnet it has no easy axis, and so no magnetic hardness.", "The dipolar part is summed over the spin density of the run without spin–orbit coupling. It leaves out each atom's field on itself, taking an atom to be all the points that lie nearest to it. With touching spheres as the atoms, it would be +0.011 meV per magnetic atom, in place of +0.012.", "In its projected form, r²SCAN sees the spin density only along the direction that is being tested, so a tilt of the spins away from that direction has no exchange field.", "The finest k-mesh has 18,522 points. The directions' energies are summed on it by tetrahedra, which have no smearing but converge more slowly with the k-mesh. The density, the spin and orbital moments and the elements' shares have a Gaussian smearing of 0.1 eV. The PAW data and the cutoff, of 528 eV, are the defaults of the DFT code.", "The remaining notes are on the crystal's structure and ground state.", "Another structure of this formula, one built by analogy with a form of VRh₂Cu, in space group Fm-3m, lies 7 meV per atom below the crystal."]}, "run_times": {"this_property": ["r²SCAN single point (4 atoms, 686 k-points, spin-polarised): 8 s on 4 vCPUs (Intel Xeon).", "NumPy and SciPy, dipolar sum over the spin density: 1 s on 4 vCPUs (Intel Xeon).", "r²SCAN single point with force-theorem magnetic anisotropy, continued from the converged state, 2 runs (4 atoms, 686 k-points, spin-polarised): 56 s (5,488-point k-mesh for the non-self-consistent bands) and 2.0 min (18,522-point k-mesh for the non-self-consistent bands) on 4 vCPUs (Intel Xeon).", "Together these used 12 vCPU-minutes."]}}